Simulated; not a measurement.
{"formula": "Mg2IrSi2", "space_group": "P4/mbm", "property": "relaxed structure and formation energy", "method": {"name": "r²SCAN", "program": "dft", "known_error": "On alloys and other crystals with few anions or none in our tests, it missed measured formation enthalpies by 0.05 eV per atom and volumes by 1.5% on average. Its competing phases and elements may have used any of our builds. Put on one zero, their energies agreed within 0.13 meV per atom in nine of ten, but about one magnetic run in fifty ended in another state."}, "notes": ["A learned potential took the relaxation's first steps, and DFT finished it. No distortion of lower symmetry was looked for, except any that an order of spins or orbitals brings, so the crystal may be unstable against one.", "The values with spin–orbit coupling rest on a further run, with no atom moved. All the others leave it out.", "The hull is built from a list of measured and predicted phases of these elements, in the same method. Most of those were relaxed by a learned potential and then loosely by DFT, which in a few left the potential's cell as it was.", "In our tests the cohesive energies of 22 transition metals missed by 0.4 eV per atom on average, and a compound carries its elements' errors in proportion.", "The states at the Fermi level are averaged over about 0.1 eV.", "The formation energy is relative to hcp Mg, fcc Ir and diamond Si.", "Our list of phases has no other structure of this formula, so none was compared."], "structure": {"cell": {"a": 6.217, "c": 4.158}, "sites": [["Mg", "4g", 0.1778, 0.6778, 0], ["Ir", "2b", 0, 0, 0.5], ["Si", "4h", 0.3667, 0.8667, 0.5]], "relaxed_in": "r²SCAN", "before_relaxation": {"source": "a calculated one from the Open Quantum Materials Database", "space_group": "P4/mbm", "cell": {"a": 6.248, "c": 4.177}, "sites": [["Mg", "4g", 0.1779, 0.6779, 0], ["Ir", "2b", 0, 0, 0.5], ["Si", "4h", 0.3669, 0.8669, 0.5]]}}, "values": {"formation_energy_eV_per_atom": -0.506, "energy_above_hull_meV_per_atom": 9, "cohesive_energy_eV_per_atom": 4.48, "band_gap_eV": 0.0, "states_at_fermi_level_per_eV_per_atom": 0.13, "unenhanced_sommerfeld_coefficient_mJ_per_K2_per_mol_of_atoms": 0.32, "density_g_per_cm3": 6.14, "volume_Å3_per_atom": 16.07, "magnetic_order": "none", "formation_energy_with_spin_orbit_eV_per_atom": -0.499, "band_gap_with_spin_orbit_eV": 0.0, "states_at_fermi_level_with_spin_orbit_per_eV_per_atom": 0.14, "dimensions_of_bonding": 3, "is_polar": false, "nearest_neighbours_Å": {"Si–Si": 2.34, "Ir–Si": 2.43, "Mg–Si": 2.66}, "neighbours": {"Mg": "6 Si (2 at 2.66 and 4 at 2.85 Å), 4 Ir at 3.09 Å and 5 Mg (1 at 3.13 and 4 at 3.24 Å)", "Ir": "4 Si at 2.43 Å and 8 Mg at 3.09 Å", "Si": "1 Si at 2.34 Å, 2 Ir at 2.43 Å and 6 Mg (2 at 2.66 and 4 at 2.85 Å)"}, "lowest_mixture_of_other_formulas": [{"formula": "MgIrSi", "space_group": "Pnma", "share_of_atoms": 0.6, "formation_energy_eV_per_atom": -0.757, "structure_is_from": "OQMD"}, {"formula": "Mg2Si", "space_group": "Fm-3m", "share_of_atoms": 0.3, "formation_energy_eV_per_atom": -0.204, "structure_is_from": "the Materials Project"}, {"formula": "Si", "share_of_atoms": 0.1}], "energy_above_that_mixture_meV_per_atom": 9}, "notes_on_the_results": {"notes": ["The relaxed crystal is itself among the listed phases, one from OQMD.", "No moments survive from a start with parallel spins."]}, "run_times": {"relaxation_and_ground_state": ["The learned potential PET-MAD, first guess at the structure, which DFT may not use (10 atoms): 15 s on 4 vCPUs (AMD EPYC).", "r²SCAN single point, 4 runs (10 atoms): from 7 s (192 k-points, light settings) to 13 s (512 k-points) on 4 vCPUs (AMD EPYC), summing to 39 s.", "r²SCAN relaxation (10 atoms, 216 k-points, 5 steps): 16 s on 4 vCPUs (AMD EPYC).", "r²SCAN single point with band energies (10 atoms, 300 k-points, bands at 153 k-points): 9 s on 16 vCPUs (AMD EPYC).", "r²SCAN single point with density of states (10 atoms, 175 k-points, 1,400-point k-mesh for the density of states): 10 s on 4 vCPUs (AMD EPYC).", "r²SCAN+SOC single point with density of states (10 atoms, 175 k-points, 1,400-point k-mesh for the density of states): 16 s on 16 vCPUs (AMD EPYC).", "Together these used 12 vCPU-minutes."]}}